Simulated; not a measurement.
{"formula": "Cs2Pd3Te4", "space_group": "Fmmm", "property": "lattice thermal conductivity", "of": {"temperature_K": 600}, "method": {"name": "the phonons' Boltzmann equation with three-phonon, four-phonon and isotope scattering, and wave-like tunnelling between branches, on forces from r²SCAN+rVV10", "program": "The DFT code, phono3py 4.13 and FourPhonon 1.3, with our own scripts for the force constants", "known_error": "In our tests near 300 K, some in PBEsol, crystals that were too anharmonic for this method or had imaginary modes came out at 0.3 to 4 times the measured value."}, "notes": ["The crystal is taken as perfectly ordered, and any mixing of its elements on one kind of site, as in a solid solution, would usually lower the conductivity, and greatly if their masses differ widely.", "An element's sites are numbered in the order in which the structure lists them.", "Wavevectors q are in the reciprocal axes of the conventional cell.", "The values leave out spin–orbit coupling.", "The remaining notes are on the crystal's structure and ground state.", "Without spin–orbit coupling, a narrow gap in r²SCAN+rVV10 of a compound of Sb, Te, Hg or Tl can be too wide as well as too narrow."], "caution": "Some of these results are doubtful; see the notes after them.", "structure": {"cell": {"a": 6.856, "b": 11.905, "c": 14.433}, "sites": [["Cs", "8i", 0, 0, 0.3569], ["Pd", "4a", 0, 0, 0], ["Pd", "8e", 0.25, 0.25, 0], ["Te", "16m", 0, 0.1667, 0.1201]], "relaxed_in": "r²SCAN+rVV10", "starting_structure": "a calculated one, made by putting other elements into a structure from the Materials Project or the Crystallography Open Database and relaxing it with the learned potential PET-OMat"}, "values": {"conductivity_W_per_m_K": null}, "ground_state": {"method": "r²SCAN+rVV10", "program": "dft", "energy_above_hull_meV_per_atom": 0, "magnetic_order": "none"}, "notes_on_the_results": {"notes": ["The conductivity isn't settled, since in displacements as large as thermal motion's at 600 K the cubic forces are 34.3% of the harmonic ones, and we trust force constants of the lattice at rest only up to 30%. Its phonons' widths are on average 5.1% of their frequencies. The fitted force constants give no imaginary phonon.", "The solution itself came to 0.48 W/(m K), as a mean over directions. That and the figures below may be far off, and count as no values. In our tests, crystals that were too anharmonic mostly came out at 0.4 to 0.9 times their measured conductivities, but CuI at 4 times. The force constants were fitted to the forces in 132 randomly displaced supercells, with Born charges found by perturbation theory with r²SCAN.", "By direction, the solution came to 0.64 W/(m K) along a, 0.60 along b and 0.21 along c.", "The heat capacity is 1.26 MJ/(m³ K). In displacements as large as classical thermal motion's, the cubic forces are 34% of the harmonic ones. The strongest bonds set that figure, which says little of a loosely held atom. Over all the modes, most of which carry little heat, the phonons' widths are on average 5.1% of their frequencies, and would be 2.9% without four-phonon scattering. Four-phonon collisions make 20% of the scattering of those that carry the heat.", "Half of the heat is carried by phonons below 27 cm⁻¹, and nine tenths below 63, in a spectrum that reaches 213 and whose widest gap runs from 86 to 112. Half is carried by free paths of over 7.2 nm, in modes that hold 1.7% of the heat capacity. Half is carried by phonons that are faster than 1.3 km/s, and half by those that live longer than 4.8 ps. These medians follow whichever modes still carry the heat, so more scattering can raise them. Those figures are of the mean over directions. In the worst one, half of the heat is carried by modes that hold 0.24% of the heat capacity, and the carriers' velocities have a median component that way of 0.71 km/s, and their lifetimes a median of 8.6 ps. In the best, those are 1.1%, 1.0 km/s and 4.9 ps.", "By frequency, in steps of 10 cm⁻¹ from zero, the shares of the heat are 11, 25, 22, 15, 9, 6, 4, 3 and 1%, with 5% above 90. By branch, counted from the lowest at each wavevector, the first 6 carry 26, 18, 30, 5, 3 and 2%, and the other 21 together 16%.", "These are the 8 modes with the largest shares of the heat on this mesh of 1,100 wavevectors, each with its number of equivalent wavevectors, its frequency, speed and lifetime, and their joint share: branch 3 at q = (1/11, 0, 1/5), ×4, 13 cm⁻¹, 2.4 km/s, 20 ps, 2.2%; branch 3 at q = (1/11, 0, 0), ×2, 12 cm⁻¹, 2.7 km/s, 24 ps, 1.8%; branch 3 at q = (1/11, 1/5, 1/5), ×8, 21 cm⁻¹, 2.5 km/s, 6.8 ps, 1.6%; branch 3 at q = (0, 0, 1/5), ×2, 9 cm⁻¹, 1.9 km/s, 33 ps, 1.4%; branch 3 at q = (1/11, 1/5, 0), ×4, 19 cm⁻¹, 2.7 km/s, 8.3 ps, 1.3%; branch 3 at q = (2/11, 1/5, 1/5), ×8, 28 cm⁻¹, 2.4 km/s, 6.9 ps, 1.2%; branch 1 at q = (1/11, 0, 1/5), ×4, 9 cm⁻¹, 1.5 km/s, 27 ps, 1.2%; branch 3 at q = (0, 1/5, 0), ×2, 16 cm⁻¹, 2.7 km/s, 11 ps, 1.2%. The modes nearest Γ also stand for the longer waves that the mesh misses, so their shares, and those of the lowest frequencies, depend on the mesh. The four-phonon rates are sampled at random, so the lifetime and share of a mode that is scattered mostly that way can be far off.", "It would be 29% higher without four-phonon scattering, the same with one isotope of each element, and 3% lower by relaxation times, which treat every collision as resisting the flow. Tunnelling between modes gives 16% of it, or 0.08 W/(m K), which is left out of the shares of the heat above. Our own correction for the longest sound waves, which phono3py's mesh samples poorly, gives 7% of the conductivity. In grains of 100 nm, whose walls scatter every phonon, it is 0.44 W/(m K), or 92% as much. That includes 0.08 W/(m K) of tunnelling, which was calculated again with the walls' scattering added to the modes' widths. Of the heat in those grains, tunnelling aside, half is carried below 28 cm⁻¹ and nine tenths below 66, and the lowest three branches carry 71%. With tunnelling, the conductivity within such a grain is 0.57 W/(m K) along a, 0.56 along b and 0.18 along c. Tunnelling isn't calculated again for the mean values without four-phonon scattering and with one isotope of each element, but is held at 0.08 W/(m K).", "By the fitted force constants, the lowest optical mode at Γ is 43 cm⁻¹, moving the atoms mostly along c, with 66% of its kinetic energy on Cs, 23% on Te and 11% on Pd; and the lowest mode of the waves that double the cell, at the zone-boundary point q = (0, 0, 1), is 10 cm⁻¹, moving the atoms mostly along a, with 49% of its kinetic energy on Te, 32% on Pd (21% on Pd2 and 10% on Pd1) and 19% on Cs. Under 40 cm⁻¹ the fit can be off by tens of cm⁻¹, and can hide a weak instability. A mode can be low because its atoms are heavy, so these shares needn't show which atom is held most loosely.", "At 600 K its phonons are strongly damped. Heat then also shifts their frequencies, which is left out, and can change the value by a third or more.", "In its harmonic spectrum, by frozen waves, a mode at Γ or on the zone's boundary is too soft, beside the calculation's noise, to be sure of its frequency or that it's real."]}, "run_times": {"this_property": ["Drawing of randomly displaced supercells: 1 s on 4 vCPUs (Intel Xeon).", "r²SCAN+rVV10 single point, 18 runs (27 atoms, 6 k-points): 20 to 45 s each on 4 vCPUs (Intel Xeon), summing to 9.8 min.", "r²SCAN+rVV10 single point, 118 runs: from 5 s (27 atoms, 2×2×2 k-mesh) to 49 s (45 atoms, 9 k-points) on 16 vCPUs, summing to 39 min.", "r²SCAN DFPT permittivity and Born charges with their ground state (9 atoms, 96 k-points, further k-points of its own for the field's response): 69 s on 16 vCPUs (Intel Xeon).", "phono3py and FourPhonon, phonon Boltzmann transport with three-phonon scattering and randomly sampled four-phonon processes, after a fit of force constants to given forces (9 atoms, 1,100 three-phonon q-points): 3.5 min on 16 vCPUs (Intel Xeon).", "Together these used 12 vCPU-hours."]}}